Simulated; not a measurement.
{"formula": "CuCd2InS4", "space_group": "I-42m", "property": "large polarons", "method": {"name": "r²SCAN, by Fröhlich's model and Feynman's solution of it, from the band masses, the Born charges and the vibrations at Γ", "program": "dft", "known_error": "In our tests on six simple semiconductors and halides, the electrons' coupling lay within 20% of the value that follows from measurements in five (listed by Devreese, arXiv:cond-mat/0004497) and was half of it in CuCl (whose measured phonon we took from memory), and holes, edges of d or f bands and compounds of Pb, Bi or Po weren't tested."}, "notes": ["Spin–orbit coupling is left out. Where an edge is made of the levels of In, other than s levels, it can change that carrier's mass severalfold, and the other values change with the mass.", "Masses are in electron masses, at the polar phonons' energy from each band edge, and α is the Fröhlich coupling. The model leaves out short-range forces, which can trap a carrier whatever its α.", "The remaining notes are on the crystal's structure and ground state.", "r²SCAN puts Cu's and Ag's filled d levels too high, so such a compound's gap is typically 0.6 to 1.1 eV too narrow, and can close."], "caution": "Some of these results are doubtful; see the notes after them.", "values": {"electron_frohlich_coupling": 0.292, "electron_polaron_binding_meV": 10, "electron_polaron_mass_m_e": 0.13, "hole_frohlich_coupling": 0.858, "hole_polaron_binding_meV": 30, "hole_polaron_mass_m_e": 1.3, "mean_longitudinal_polar_phonon_meV": 35}, "structure": {"cell": {"a": 5.679, "c": 11.519}, "sites": [["Cu", "2a", 0, 0, 0], ["Cd", "4d", 0, 0.5, 0.25], ["In", "2b", 0, 0, 0.5], ["S", "8i", 0.2372, 0.2372, 0.1152]], "relaxed_in": "r²SCAN", "starting_structure": "a calculated one, made by putting other elements into a structure from the Materials Project or the Crystallography Open Database and relaxing it with the learned potential PET-OMat"}, "ground_state": {"method": "r²SCAN", "program": "dft", "energy_above_hull_meV_per_atom": 11, "magnetic_order": "none"}, "notes_on_the_results": {"notes": ["ε∞ is 7.22 and ε₀ is 10.5, and 1/ε∞ − 1/ε₀, as a mean over directions, is 0.0435. The longitudinal polar modes that screen most lie between 33 and 40 meV.", "Electrons, at Γ: the conductivity mass is 0.12, and α uses ⟨√m⟩² = 0.11. Summed over the polar modes, α is 0.29, and with a mean phonon of 35 meV the length √(ħ/2mω) is 30.9 Å. The polaron is bound by 10.2 meV, and its mass is 0.13.", "Holes, at Γ: the conductivity mass is 1.1, and α uses ⟨√m⟩² = 1.0. Summed over the polar modes, α is 0.86, and with a mean phonon of 35 meV the length √(ħ/2mω) is 10.5 Å. The polaron is bound by 30.3 meV, and its mass is 1.3. By direction and band, the masses run from about 0.17 to 1.8 or more, so one mass stands for them only roughly.", "Each band within 0.12 eV of an edge is calculated out to 0.4 Å⁻¹ from it, and interpolated smoothly between the calculated directions. The conductivity mass is from the carriers' mean squared speed in those bands, by Boltzmann's weights. Their kT is set to two fifths of the phonons' energy, so that a parabolic band's current would be carried at that energy.", "For the coupling and the range of masses, a band is taken as a parabola in each direction, which understates α and the polaron's mass where it flattens further out. Where it doesn't reach the phonons' energy, the parabola is fitted where it comes nearest to that, and is rough. In the coupling, a split-off band counts by its Boltzmann factor at 300 K, or is left out if it's over 0.04 eV away and flat in some direction. A polaron's mass is the conductivity mass times the factor that Feynman's whole solution gives for the ellipsoid that best fits its band.", "With so narrow a calculated gap, ε∞ and a light band's mass can be far off, and the polarons' values with them."]}, "run_times": {"this_property": ["r²SCAN DFPT Γ-point phonons, permittivity and Born charges with their ground state (8 atoms, 200 k-points, 2,304-point k-mesh for the field's response in a reduced basis): 13 min on 16 vCPUs (AMD EPYC).", "r²SCAN single point with band energies (8 atoms, 147 k-points, bands at 49 k-points): 14 s on 4 vCPUs (AMD EPYC).", "Together these used 3.4 vCPU-hours."]}}